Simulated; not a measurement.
{"formula": "CuFe2S3", "space_group": "Pnma", "property": "relaxed structure and ground state", "method": {"name": "vdW-DF3-opt2", "program": "VASP 6.6.1", "in_general": "The crystal is relaxed with density functional theory in VASP, a plane-wave PAW code, using vdW-DF3-opt2, a nonlocal van der Waals functional, with spin. DFT starts from a learned potential's guess (PET-MAD or PET-OMat) where that lies near the starting structure, and from the starting structure too where the guess goes far. A few collinear magnetic orders are tried wherever a moment survives, and the relaxation keeps the starting symmetry unless such an order lowers it. All this is at 0 K, for perfectly ordered crystals, without zero-point energy, spin–orbit coupling or a Hubbard U. VASP gives the energies, forces and stresses, and our own optimiser moves the atoms and the cell, with the stress corrected for the finite cutoff.", "caveats": ["This functional's exchange is a GGA's, which makes a magnetic insulator's gap far too narrow, or closes it. In our test rev-vdW-DF2 gave NiCl₂ 1.0 eV, where HSE06 gave 4.2."]}, "notes": ["This functional's exchange is a GGA's, which makes a magnetic insulator's gap far too narrow, or closes it. In our test rev-vdW-DF2 gave NiCl₂ 1.0 eV, where HSE06 gave 4.2."], "caution": "Some of these results are doubtful; see the notes after them.", "values": {"volume_Å3_per_atom": 17.45, "density_g_per_cm3": 4.3, "formation_energy_eV_per_atom": -0.417, "band_gap_eV": 0.12, "least_direct_gap_eV": 0.18, "magnetic_order": "antiferromagnetic", "net_spin_moment_μB_per_formula_unit": 0.0, "largest_atomic_spin_moment_μB": 2.55}, "structure": {"cell": {"a": 6.193, "b": 10.812, "c": 6.255}, "sites": [["Cu", "4c", 0.1164, 0.25, 0.0749], ["Fe", "8d", 0.128, 0.0855, 0.5807], ["S", "4c", 0.2511, 0.25, 0.4122], ["S", "8d", 0.2326, 0.5828, 0.4029]], "relaxed_in": "vdW-DF3-opt2", "starting_structure": "a measured one from the Crystallography Open Database", "before_relaxation": {"space_group": "Pnma", "cell": {"a": 6.22, "b": 11.1, "c": 6.46}, "sites": [["Cu", "4c", 0.1227, 0.25, 0.0836], ["Fe", "8d", 0.1366, 0.0871, 0.5852], ["S", "4c", 0.2577, 0.25, 0.4143], ["S", "8d", 0.233, 0.5846, 0.4116]]}}, "measured": ["Measured at an unlisted temperature: a = 6.220 Å, b = 11.100 Å and c = 6.460 Å (McCammon et al., American Mineralogist 77, 937, 1992; COD 9001495). The relaxed volume is 6.1% smaller. In the measured cell, the relaxed fractional coordinates put every atom within 0.07 Å of its measured place. One Fe atom's nearest Fe in the measured crystal lies at 2.80 Å, and in the relaxed one those two lie 2.64 Å apart. Either the calculation or the measurement may be at fault, since published coordinates are often much less sure than the cell."], "notes_on_the_results": {"notes": ["Relaxed CuFe₂S₃: space group Pnma, 24 atoms in the primitive cell, 17.45 Å³ per atom, 4.30 g/cm³", "Neighbours: Cu has 4 S (1 at 2.26, 1 at 2.27 and 2 at 2.30 Å) [CuS₄ tetrahedron, angles 104 to 115°]. Fe has 4 S at 2.19 to 2.24 Å and 1 Fe at 2.64 Å [FeS₄ tetrahedron]. S1 has 2 Fe at 2.20 Å and 2 Cu at 2.26 and 2.27 Å. S2 has 3 Fe (1 at 2.19, 1 at 2.23 and 1 at 2.24 Å) and 1 Cu at 2.30 Å. The shortest Cu–Fe distance is 3.57 Å and Cu–Cu 3.79 Å.", "Formation energy: −0.417 eV per atom, from fcc Cu (space group Fm-3m), ferromagnetic bcc Fe (space group Im-3m) and orthorhombic S₈ (space group Fddd).", "Magnetism: antiferromagnetic, with no net moment. Spins are parallel out to 2.64 Å, and opposed in all of the Fe–Fe pairs at 3.56 Å and in all at 3.75 Å. The moments within atomic spheres, whose radii are about 0.4 of each atom's shortest bond and so grow with it, are Fe ±2.55 μB.", "This is the lowest state found from 41 collinear starts. On one structure close to the final one, rougher runs with fewer k-points give the states these energies in meV per Fe, by the share of Fe–Fe pairs that are opposed: this order (none at 2.64 Å, all at 3.56 Å and all at 3.75 Å), −349; half at 2.64 Å, all at 3.56 Å and all at 3.75 Å, −278; none at 2.64 Å, none at 3.56 Å and all at 3.75 Å, −238; all at 2.64 Å, all at 3.56 Å and half at 3.75 Å, −227; parallel (1.3 μB on Fe), 0. With each relaxed and with the full k-points, this state lies 98 meV per Fe below the state without moments. The list leaves out further states, from −211 up.", "This order's structure is far from that of the state with which it's compared, and no relaxation from it ended with parallel spins, so their difference isn't counted as a coupling.", "Band gap (vdW-DF3-opt2): 0.12 eV, indirect, from the zone-boundary point k = (0, 0.5, 0.5) to a point near k = (0.38, 0.08, 0.13). The least direct gap is 0.18 eV, at the zone-boundary point k = (0, 0.5, 0.5). Here k is in the reciprocal axes of the conventional cell."]}, "run_times": {"this_calculation": ["VASP, vdW-DF3-opt2 single point, 48 runs: from 2.2 min (24 atoms, 72 k-points, light settings) to 1.8 h (24 atoms, 72 k-points, spin-polarised, light settings) on 32 vCPUs, summing to 14 h.", "The learned potential PET-OMat, finite-difference Hessian to precondition DFT's relaxation, 12 runs (24 atoms): 10 to 14 s each on 4 vCPUs (AMD EPYC), summing to 2.5 min.", "VASP, vdW-DF3-opt2 relaxation, 12 runs (24 atoms): from 10 min (75 k-points, 5 steps) to 2.8 h (75 k-points, spin-polarised, 16 steps) on 32 vCPUs, summing to 15 h.", "VASP, vdW-DF3-opt2 single point with band energies (24 atoms, 75 k-points, bands at 211 k-points, spin-polarised): 56 min on 32 vCPUs (AMD EPYC).", "Together these used 938 vCPU-hours."]}}